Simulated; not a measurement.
{"formula": "MgCdSn2P4", "space_group": "I-4", "property": "phonon spectrum", "method": {"name": "harmonic phonons by finite displacements in r²SCAN+rVV10", "program": "The DFT code for the forces and phonopy 4.13 for the interpolation, with our own scripts for the force constants and sums", "known_error": "In our tests of r²SCAN on insulators without moments, the highest optical frequency at Γ, without any longitudinal shift, was typically 1.3% from the measured one (91 crystals) and the entropy at 298 K 1.2% (62), with nine in ten within about 6 and 4%, but one soft polar mode was 30% too low."}, "notes": ["The force constants are from frozen waves at 4 distinct wavevectors, on a superlattice that is at least 11 Å across.", "The LO–TO splitting is from Born charges and ε∞ found by perturbation theory with r²SCAN.", "The optical frequencies at Γ are without the shift of the longitudinal modes.", "The sums over the modes are given whether or not the crystal survives to each temperature, and leave out anharmonicity and thermal expansion.", "An instability between the calculated wavevectors could be missed, as could a weak one to a uniform strain.", "The Debye temperature is that of a Debye spectrum with the same mean frequency, and can lie far from the usual one, which rests on the sound waves.", "The dispersion's lines are in the reciprocal axes of the conventional cell, and run from Γ up to the wave that doubles the primitive cell. A point with * is interpolated, which is least sure for the lowest branches, and can make a real mode imaginary. At ζ = 0 the longitudinal modes have their shift for that direction.", "Wavevectors q are in the reciprocal axes of the conventional cell.", "The values leave out spin–orbit coupling.", "The remaining notes are on the crystal's structure and ground state.", "The gap in r²SCAN+rVV10 is typically 20 to 30% too narrow, by our tests."], "values": {"has_imaginary_modes": false, "highest_frequency_cm-1": 378, "optical_frequencies_at_gamma_cm-1": [70, 70, 76, 107, 107, 116, 195, 195, 208, 281, 297, 297, 299, 307, 328, 334, 334, 348, 351, 351, 369], "highest_longitudinal_frequency_at_gamma_cm-1": 378, "frequencies_at_zone_boundary_cm-1": {"q = (1/2, 1/2, 0)": [50, 50, 58, 61, 64, 79, 93, 104, 147, 188, 191, 210, 274, 293, 302, 310, 324, 334, 336, 336, 340, 347, 354, 366], "q = (1/2, 0, 1/2)": [53, 67, 68, 73, 81, 86, 107, 119, 127, 177, 187, 193, 269, 287, 303, 310, 321, 330, 337, 340, 344, 350, 368, 370], "q = (0, 0, 1)": [55, 55, 63, 67, 67, 85, 85, 91, 116, 163, 210, 210, 287, 303, 303, 317, 323, 333, 333, 338, 345, 350, 350, 367]}, "dispersion_cm-1": {"(ζ, 0, 0)": {"ζ = 0": [0, 0, 0, 70, 71, 76, 107, 107, 116, 195, 196, 208, 281, 297, 299, 306, 307, 328, 335, 340, 348, 351, 369, 376], "ζ = 1/4*": [35, 42, 59, 70, 77, 82, 95, 107, 124, 189, 192, 204, 274, 291, 302, 308, 312, 326, 336, 342, 346, 352, 368, 375], "ζ = 1/2*": [56, 64, 68, 69, 84, 86, 103, 117, 130, 178, 183, 196, 269, 286, 304, 310, 322, 328, 338, 341, 344, 350, 367, 371], "ζ = 3/4*": [61, 62, 64, 70, 76, 85, 94, 102, 128, 165, 198, 204, 278, 292, 305, 312, 328, 332, 338, 339, 343, 350, 360, 365], "ζ = 1": [55, 55, 63, 67, 67, 85, 85, 91, 116, 163, 210, 210, 287, 303, 303, 317, 323, 333, 333, 338, 345, 350, 350, 367]}, "(ζ, ζ, 0)": {"ζ = 0": [0, 0, 0, 70, 71, 76, 107, 107, 116, 195, 196, 208, 281, 297, 299, 306, 307, 328, 335, 340, 348, 351, 369, 376], "ζ = 1/8*": [24, 30, 46, 70, 73, 80, 100, 104, 123, 191, 195, 207, 277, 293, 302, 305, 311, 326, 336, 341, 348, 352, 365, 377], "ζ = 1/4*": [42, 54, 66, 72, 78, 84, 91, 99, 132, 184, 194, 206, 272, 291, 301, 308, 316, 327, 335, 342, 347, 352, 360, 374], "ζ = 3/8*": [50, 59, 62, 64, 77, 79, 90, 102, 141, 183, 194, 208, 273, 292, 302, 310, 320, 330, 333, 341, 343, 351, 357, 368], "ζ = 1/2": [50, 50, 58, 61, 64, 79, 93, 104, 147, 188, 191, 210, 274, 293, 302, 310, 324, 334, 336, 336, 340, 347, 354, 366]}, "(0, 0, ζ)": {"ζ = 0": [0, 0, 0, 70, 70, 76, 107, 107, 117, 195, 195, 211, 281, 297, 297, 299, 324, 328, 335, 335, 351, 351, 357, 378], "ζ = 1/4*": [17, 17, 34, 71, 71, 74, 104, 104, 115, 198, 198, 205, 282, 298, 298, 301, 322, 331, 334, 334, 351, 351, 355, 376], "ζ = 1/2*": [34, 34, 63, 70, 70, 73, 96, 96, 109, 191, 203, 203, 284, 300, 300, 306, 321, 334, 334, 335, 351, 351, 352, 373], "ζ = 3/4*": [49, 49, 64, 68, 68, 89, 89, 89, 108, 174, 208, 208, 286, 302, 302, 314, 321, 334, 334, 338, 347, 350, 350, 369], "ζ = 1": [55, 55, 63, 67, 67, 85, 85, 91, 116, 163, 210, 210, 287, 303, 303, 317, 323, 333, 333, 338, 345, 350, 350, 367]}}, "density_of_states": {"bin_width_cm-1": 20, "percent_of_modes": [0, 1, 7, 13, 8, 5, 2, 1, 1, 8, 3, 0, 0, 4, 5, 10, 13, 13, 7]}, "mean_frequency_cm-1": 218, "mean_frequency_by_element_cm-1": {"Mg": 250, "Cd": 98, "Sn": 136, "P": 281}, "debye_temperature_of_the_mean_frequency_K": 418, "widest_gap_cm-1": 58, "branch_groups": [{"branches": 9, "range_cm-1": [0, 155], "kinetic_energy_percent": {"Sn": 49, "Cd": 27, "P": 18}}, {"branches": 3, "range_cm-1": [163, 211], "kinetic_energy_percent": {"Mg": 33, "P": 31, "Sn": 24, "Cd": 12}}, {"branches": 12, "range_cm-1": [269, 378], "kinetic_energy_percent": {"P": 79, "Mg": 12}}], "zero_point_energy_meV_per_atom": 40.6, "vibrational_free_energy_meV_per_atom": {"50 K": 40, "100 K": 36, "200 K": 19, "298 K": -7, "600 K": -130, "1000 K": -351}, "vibrational_entropy_J_per_K_mol_atoms": {"50 K": 4.0, "100 K": 10.4, "200 K": 21.8, "298 K": 30.2, "600 K": 46.6, "1000 K": 59.1}, "isochoric_heat_capacity_J_per_K_mol_atoms": {"50 K": 6.6, "100 K": 12.6, "200 K": 19.7, "298 K": 22.3, "600 K": 24.2, "1000 K": 24.7}, "isochoric_specific_heat_at_298_K_J_per_g_K": 0.358, "mean_on_site_force_constant_N_per_m": {"Mg": 105, "Cd": 94, "Sn": 188, "P": 160}, "rms_displacement_along_one_axis_at_298_K_Å": {"Mg": 0.113, "Cd": 0.119, "Sn": 0.096, "P": 0.099}, "rms_displacement_along_one_axis_at_0_K_Å": {"Mg": 0.06, "Cd": 0.045, "Sn": 0.039, "P": 0.051}, "rms_displacement_by_axis_at_298_K_Å": {"Mg": {"c": 0.116, "perpendicular to c": 0.111}, "Cd": {"c": 0.122, "perpendicular to c": 0.117}, "Sn": {"c": 0.094, "perpendicular to c": 0.097}, "P": {"c": 0.101, "perpendicular to c": 0.099}}}, "structure": {"cell": {"a": 5.898, "c": 11.496}, "sites": [["Mg", "2a", 0, 0, 0], ["Cd", "2c", 0, 0.5, 0.25], ["Sn", "2b", 0, 0, 0.5], ["Sn", "2d", 0, 0.5, 0.75], ["P", "8g", 0.2447, 0.2529, 0.6236]], "relaxed_in": "r²SCAN+rVV10", "starting_structure": "a calculated one from the Open Quantum Materials Database"}, "ground_state": {"method": "r²SCAN+rVV10", "program": "dft", "energy_above_hull_meV_per_atom": 0, "magnetic_order": "none"}, "notes_on_the_results": {"notes": ["The zone's boundary is listed only where a wave doubles the cell. The softest mode there has 54% of its kinetic energy on Cd, 29% on Sn and 17% on P, and moves the atoms mostly perpendicular to c. Cd moves furthest."]}, "run_times": {"this_property": ["r²SCAN+rVV10 single point, 15 runs (8 atoms, 128 k-points): 13 to 19 s each on 4 vCPUs (AMD EPYC), summing to 4.3 min.", "r²SCAN+rVV10 single point, 44 runs (16 atoms, 64 k-points): 10 to 20 s each on 16 vCPUs, summing to 9.6 min.", "r²SCAN DFPT permittivity and Born charges with their ground state (8 atoms, 128 k-points, further k-points of its own for the field's response): 30 s on 16 vCPUs (AMD EPYC).", "phonopy, phonon spectrum and thermal properties from given force constants (8 atoms): 2 s on 4 vCPUs (AMD EPYC).", "phonopy, phonon density of states from given force constants (8 atoms): 2 s on 4 vCPUs (AMD EPYC).", "phonopy, phonon dispersion from given force constants (8 atoms): 2 s on 4 vCPUs (AMD EPYC).", "Together these used 3.0 vCPU-hours."]}}